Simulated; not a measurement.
{"formula": "Nb3Al", "space_group": "Pm-3n", "property": "sound speeds, the Debye temperature, and rough estimates of the thermal conductivity", "method": {"name": "Christoffel's equation for sound, starting from the crystal as relaxed in r²SCAN", "program": "VASP 6.6.1", "run_in": "r²SCAN", "by_quantity": ["Debye temperature, longitudinal speed of sound, transverse speed of sound: r²SCAN, from the elastic constants"], "in_general": "The elastic constants, from strained cells in the ground state's own method, give the speeds and the Debye temperature. Cahill's model gives the conductivity of a glass, and Slack's formula a rough one for the crystal, with no scattering calculated and the anharmonicity guessed from Poisson's ratio. In our test on 51 measured crystals, with r²SCAN's elastic constants, Slack's was typically off by a factor of 2.6, either way. The ground state's own program gives the stresses. Our own scripts fit the elastic constants to them, and apply the published formulas."}, "values": {"longitudinal_sound_speed_of_a_polycrystal_in_km/s": 5.37, "shear_sound_speed_of_a_polycrystal_in_km/s": 2.09, "Debye_mean_of_the_sound_speeds_in_km/s": 2.27, "highest_sound_speed_in_any_direction_in_km/s": 5.97, "lowest_sound_speed_in_any_direction_in_km/s": 1.56, "acoustic_impedance_of_a_polycrystal_in_MRayl": 39.2, "Debye_temperature_from_the_elastic_constants_in_K": 261, "least_lattice_thermal_conductivity_at_300_K_by_Cahill's_model_in_W/(m_K)": 0.71, "lattice_thermal_conductivity_at_300_K_by_Slack's_formula_in_W/(m_K)": null}, "structure": {"cell": {"a": 5.181}, "sites": [["Nb", "6c", 0.25, 0, 0.5], ["Al", "2a", 0, 0, 0]], "relaxed_in": "r²SCAN", "starting_structure": "a calculated one from the Materials Project"}, "notes_on_the_results": {"notes": ["Sound, from the elastic constants by VASP's r²SCAN: in a polycrystal 5.37 km/s lengthwise and 2.09 in shear, from a bulk modulus of 168 GPa, a shear modulus of 31.8 GPa and a density of 7.30 g/cm³. Its acoustic impedance is 39.2 MRayl.", "The three waves' speeds in km/s are 5.97, 1.56 and 1.56 along a. Over all directions they range from 1.56 to 5.97.", "Debye temperature: 261 K, from a mean speed of 2.27 km/s, which is over the single crystal's directions and weights the slowest waves most.", "Cahill's model gives 0.71 W/(m K) at 300 K for the conductivity that its lattice would have as a glass, which is roughly the least that it could have.", "In r²SCAN it is a metal, whose electrons carry and scatter heat, so Slack's estimate is left out."]}, "run_times": {"this_calculation": ["The learned potential PET-OMat, finite-difference Hessian to precondition DFT's relaxation, 2 runs (8 atoms): 12 s each on 4 vCPUs (AMD EPYC).", "VASP, r²SCAN relaxation in a fixed cell for the elastic constants, 2 runs (8 atoms, 13×13×13 k-mesh): 17 min (5 steps) and 20 min (6 steps) on 32 vCPUs.", "Together these used 20 vCPU-hours."]}}